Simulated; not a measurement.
{"formula": "Sr3CuGa2", "space_group": "Pnma", "property": "orbital make-up of the electronic states", "method": {"name": "r²SCAN, with Löwdin's projections of the states", "program": "our DFT code", "known_error": "In our tests on 61 crystals, our DFT code and VASP agreed within 0.05 eV on a centre and 1 point on a share nine times in ten, but another choice of orbitals often changes a share by 10 to 60% of itself, and typically moves a centre by 0.1 eV, or by 0.3 for an early metal's d and 0.7 for a metal's p."}, "notes": ["Our DFT code projects the states on free atoms' orbitals, made orthogonal by Löwdin's method, and our own script averages over energy, so counts and shares are approximate.", "A shell's centre is the mean energy of the middle 80% of its filled states, over all its element's atoms, and its marks are the means around their 10% and 90% points. Its count includes its share of the bonds, so a formally empty shell has one too.", "Energies are from the Fermi level, and states are counted down to −12 eV, or −17 for Ga 4s and Ga 4p. A shell may have gaps between its marks, so its centre is a mean and needn't be a level. Weight in a distant band can pull a mark far out, and the centre too.", "Densities of states are of both spins, and are converged to about 5%, except beside narrow peaks and in dips. Those at the Fermi level are averaged over about 0.1 eV, so beside a steep edge they take in its tail.", "The rest of the states lies in shells that aren't named, such as most elements' outer s, or in no orbital, as between the atoms. Most metals' empty p shells aren't projected on, so their neighbours' counts and shares take in part of that weight.", "The empty d shell of Sr is projected on for the shares, and not for the counts.", "The d shell of Sr is wide enough to take in part of the neighbours' states, so its weight at the Fermi level can be too high."], "structure": {"cell": {"a": 12.732, "b": 4.543, "c": 12.653}, "sites": [["Sr", "4c", 0.0647, 0.25, 0.1222], ["Sr", "4c", 0.201, 0.25, 0.8039], ["Sr", "4c", 0.3906, 0.25, 0.0592], ["Cu", "4c", 0.1259, 0.25, 0.3683], ["Ga", "4c", 0.2854, 0.25, 0.4897], ["Ga", "4c", 0.4517, 0.25, 0.8118]], "relaxed_in": "r²SCAN", "starting_structure": "a calculated one from the Alexandria database"}, "values": {"filled_shells": {"Cu 3d": {"electrons_per_atom": 9.8, "centre_eV": -3.02, "lower_mark_eV": -3.2, "upper_mark_eV": -2.7}, "Ga 4s": {"electrons_per_atom": 1.7, "centre_eV": -5.84, "lower_mark_eV": -6.8, "upper_mark_eV": -2.5}, "Ga 4p": {"electrons_per_atom": 3.1, "centre_eV": -1.19, "lower_mark_eV": -3.1, "upper_mark_eV": -0.2}}, "states_at_the_fermi_level_per_eV_per_atom": 0.74, "mean_states_per_eV_per_atom_in_ranges_from_the_fermi_level": {"−1.5 to 0 eV": 0.65, "−0.3 to 0 eV": 0.91, "0 to 0.3 eV": 0.78, "0 to 1.5 eV": 0.7}, "shares_at_the_fermi_level_percent": {"Ga 4p": 55, "Sr 4d": 35, "Cu 3d": 3, "Ga 4s": 1, "the rest": 6}, "states_at_the_fermi_level_per_eV_per_atom_of_its_element": {"Sr 4d": 0.52, "Cu 3d": 0.13, "Ga 4s": 0.016, "Ga 4p": 1.21}}, "ground_state": {"method": "r²SCAN", "program": "our DFT code", "energy_above_hull_meV_per_atom": 71, "magnetic_order": "none"}, "notes_on_the_results": {"notes": ["Within 1.5 eV of the Fermi level the density of states, per eV and atom and averaged over about 0.1 eV, is highest (0.97) at −0.20 eV. Within 1.5 eV of the Fermi level it is lowest (0.44) at the lower end of that range."]}, "run_times": {"this_property": ["Our DFT code, r²SCAN single point with density of states, 2 runs (24 atoms, 72 k-points, 540-point k-mesh for the density of states): 3.8 to 5.9 min each on 16 vCPUs.", "Of these, the runs added for the analysis of the shells (methods run: r²SCAN) used 94 vCPU-minutes.", "Of these, the runs added for the analysis of the Fermi level (methods run: r²SCAN) used 60 vCPU-minutes.", "A calculation may also rest on runs that weren't added for it."]}}